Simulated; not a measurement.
{"formula": "MgCoH3", "space_group": "Pm-3m", "property": "refractive index and optical absorption", "method": {"name": "r²SCAN by independent particles, moved to HSE06's gap, without excitons, local fields, phonons or spin–orbit coupling", "program": "dft", "known_error": "We have no test on magnets, and in our tests on 54 other crystals with direct gaps over 1.2 eV, it missed the refractive index measured below the gap by 3% on average."}, "notes": ["In a magnet one shift for all transitions is crude, and those within an ion's own shell, which colour many such crystals, are missing.", "HSE06 can open a false gap in a magnetic chalcogenide, pnictide or intermetallic compound of V, Cr, Fe, Co or Ni that is really a metal, or make a real gap far too wide: in one of our tests three times the measured one.", "The onsets share the error of HSE06's gap. In our tests on 44 magnetic insulators of 3d metals, HSE06 missed the measured gap, mostly an edge of absorption, by 0.7 eV on average, and was usually too wide.", "The remaining notes are on the crystal's structure and ground state.", "r²SCAN can choose the wrong magnetic order, or give one to a crystal that really has none.", "r²SCAN puts the magnetic metals Cr, Fe and Co too low in energy beside many of their compounds, so this crystal's energy above the hull may be too high."], "caution": "The crystal's structure or ground state is in some doubt; see the notes after the results.", "values": {"refractive_index_at_long_wavelengths": 2.76, "electronic_permittivity": 7.61, "refractive_index_at_589_nm": 2.99, "abbe_number": 9.5, "onset_of_direct_absorption_at_1_per_μm_eV": 3.59, "onset_above_band_gap_eV": 0.15, "onset_of_direct_absorption_at_10_per_μm_eV": 3.66, "direct_absorption_at_589_nm_per_μm": 0, "efficiency_of_an_ideal_solar_cell_0.5_μm_thick_by_direct_absorption_percent": 0.9}, "structure": {"cell": {"a": 3.302}, "sites": [["Mg", "1a", 0, 0, 0], ["Co", "1b", 0.5, 0.5, 0.5], ["H", "3c", 0, 0.5, 0.5]], "relaxed_in": "r²SCAN", "starting_structure": "a calculated one from the Alexandria database"}, "ground_state": {"method": "r²SCAN", "program": "dft", "energy_above_hull_meV_per_atom": 44, "magnetic_order": "antiferromagnetic"}, "notes_on_the_results": {"notes": ["Every transition is moved up by 1.71 eV, which makes the least direct gap 3.59 eV, as in HSE06. The band gap in HSE06 is 3.44 eV, and without phonons nothing is absorbed between the two.", "The transition across r²SCAN's least direct gap is forbidden or nearly so: its Kane energy 2|p|²/m is under 0.01 eV. No transition at that point up to 3.0 eV higher has a mean Kane energy of 1 eV. But absorption is strong just above that gap, so the transition across the least direct gap doesn't describe the edge.", "Up to 11 eV, the mean ε₂, smoothed by 0.1 eV, has peaks of 23 at 3.8 eV, 6.2 at 8.1 eV and 7.8 at 9.7 eV.", "The remaining notes are on the crystal's structure and ground state.", "Without a U, the gap in r²SCAN of a compound with moments on an open d shell can be several times too narrow."]}, "run_times": {"this_property": ["HSE06 single point with band energies (10 atoms, 5×5×5 k-mesh, bands at 3 k-points, spin-polarised): 12 s on 16 vCPUs (Intel Xeon).", "r²SCAN single point with independent-particle optics (10 atoms, 8×8×8 k-mesh, 62 bands, k·p interpolation between the k-points, spin-polarised): 47 s on 4 vCPUs (Intel Xeon).", "r²SCAN single point with independent-particle optics (10 atoms, 8×8×8 k-mesh, 1 k-point for the optics, 23 empty bands, spin-polarised): 14 s on 4 vCPUs (Intel Xeon).", "Together these used 7.3 vCPU-minutes."]}}